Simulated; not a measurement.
{"formula": "CsPbGaF6", "space_group": "P312", "property": "refractive index and optical absorption", "method": {"name": "r²SCAN with spin–orbit coupling, by independent particles, with the shift that would give HSE06's gap without the coupling, and without excitons, local fields or phonons", "program": "dft", "known_error": "In our tests it missed 15 measured gaps of compounds of Tl, Pb or Bi by 0.4 eV on average, mostly too low, and eight refractive indices were 4% too high."}, "notes": ["Each transition is smeared by 0.1 eV, which limits how well an onset is placed.", "In our tests on five halides of Tl or Pb, HSE06's gap with the coupling was 0.4 to 1.0 eV narrower than the measured one.", "The remaining notes are on the crystal's structure and ground state.", "Without spin–orbit coupling, the gap in r²SCAN of a halide of Tl or Pb is typically about 10% too narrow.", "With spin–orbit coupling a gap in r²SCAN is usually too narrow, so it needn't be nearer the real one than the gap without."], "structure": {"cell": {"a": 6, "c": 6.091}, "sites": [["Cs", "1a", 0, 0, 0], ["Pb", "1d", "1/3", "2/3", 0.5], ["Ga", "1f", "2/3", "1/3", 0.5], ["F", "6l", 0.4136, 0.0659, 0.6789]], "relaxed_in": "r²SCAN", "starting_structure": "a calculated one from the Alexandria database"}, "values": {"refractive_index_at_long_wavelengths": 1.51, "electronic_permittivity": 2.28, "refractive_index_at_589_nm": 1.53, "refractive_index_at_589_nm_by_polarisation": {"across c": 1.54, "along c": 1.5}, "birefringence_at_long_wavelengths": 0.033, "birefringence_at_589_nm": 0.034, "abbe_number": 42, "onset_of_direct_absorption_at_1_per_μm_eV": 5.76, "onset_above_band_gap_eV": 0.27, "onset_of_direct_absorption_at_10_per_μm_eV": 5.78, "direct_absorption_at_589_nm_per_μm": 0, "efficiency_of_an_ideal_solar_cell_0.5_μm_thick_by_direct_absorption_percent": 0.0}, "ground_state": {"method": "r²SCAN", "program": "dft", "energy_above_hull_meV_per_atom": 53, "magnetic_order": "none"}, "notes_on_the_results": {"notes": ["Every transition is moved up by 0.93 eV, which without the coupling would make the least direct gap 6.15 eV, as in HSE06. The coupling narrows r²SCAN's least direct gap by 0.40 eV, to 4.83 eV, which the shift makes 5.76 eV. It narrows r²SCAN's band gap by 0.31 eV, and the same change turns the 5.80 eV in HSE06 into 5.49 eV.", "All polarisations reach 1 per μm together, at 5.76 eV.", "Up to 13 eV, the mean ε₂, smoothed by 0.1 eV, has 6 peaks, of which the lowest in energy and the most prominent are 2.0 at 6.0 eV, 2.9 at 7.4 eV, 1.6 at 9.3 eV and 1.3 at 12.2 eV.", "Without the coupling, by the same functional and shift, absorption would reach 1 per μm at 6.15 eV, which is 0.35 eV above its band gap of 5.80 eV; the spread between polarisations would be 0.82 eV; the index at 589 nm would be 1.51; the Abbe number would be 48.0; a film's efficiency would be 0.0%."]}, "run_times": {"this_property": ["HSE06 single point with band energies (9 atoms, 3×3×3 k-mesh, bands at 4 k-points): 21 s on 16 vCPUs (Intel Xeon).", "r²SCAN+SOC single point with band energies (9 atoms, 4×4×4 k-mesh, with a search for the band edges over many further k-points): 9 s on 16 vCPUs (Intel Xeon).", "r²SCAN+SOC single point with independent-particle optics (9 atoms, 5×5×5 k-mesh, 20×20×20 k-mesh for the optics, 152 bands): 16 min on 16 vCPUs (Intel Xeon).", "r²SCAN single point with independent-particle optics (9 atoms, 5×5×5 k-mesh, 20×20×20 k-mesh for the optics, 76 bands): 2.1 min on 16 vCPUs (Intel Xeon).", "r²SCAN single point with independent-particle optics (9 atoms, 5×5×5 k-mesh, 76 bands, k·p interpolation between the k-points): 40 s on 4 vCPUs (Intel Xeon).", "Together these used 4.9 vCPU-hours."]}}